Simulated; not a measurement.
{"material": "amorphous SiO₂/largely crystalline HfO₂ with an oxide layer of 75% Li and 25% Dy", "family": "dipole layers between amorphous silica and largely crystalline hafnia", "design": {"dopant": "Li", "codopant": "Dy", "share": 25}, "added_cations_1e14_per_cm2": {"Dy": 1.81, "Li": 5.44}, "method": "Learned potentials made this structure. NEP89 quenched the two films, and PET-MAD relaxed them, and then, with every mass set to 25 u, melted the middle of the stack at 5000 K, held it at 3200 K for 4.5 ps, cooled it to 1400 K in 9 ps and then to 100 K, and relaxed it. r²SCAN in our DFT code at 500 eV (PAW, Γ point, dipole correction) then relaxed it for up to 12 steps, towards 0.12 eV/Å. Atoms tagged 0 stayed where the potentials put them, and those tagged 2 moved as one body. The undoped stacks' and crystalline oxides' values were calculated beforehand in our DFT code, with the same PAW files. A threshold shift is the vacuum step of a blank, which is the same stack with a layer of HfO₂, less this stack's. The learned potential is poor for open 4f shells, so it melted Y in place of Dy, and only the DFT relaxation tells the two apart. There Dy is trivalent, with its 4f electrons held in the core, so their levels are left out of the gap.", "check_against_measurements": "This method missed its check: for six elements, differences between mean shifts were 0.32 V off, where 0.25 was allowed and predicting no change gives 0.44. That supports a large change's direction, and not its size. The other quantities are unchecked. Measured with Dy alone, in other stacks: about −0.25 V from a 1 nm cap, of which an unknown share reached the interface (Van Elshocht et al., Journal of Vacuum Science and Technology B 27, 209, 2009). No measured shift was compared for Li.", "limits": "There is no silicon channel, gate metal or fixed charge, and the layer was put at the interface by hand. The potentials have no explicit long-range electrostatics. PET-MAD's energies favour large dipoles more than r²SCAN's do, so it probably exaggerates differences between layers. The slab's free faces can set its gap. The melt's height is fixed by an assumed volume for each oxide, which the added thickness mostly repeats.", "note": "This is one small glass. Its step scatters from glass to glass by 0.6 to 1.2 V, depending on the layer, so only the mean of many is a prediction. A state's shares are as our DFT code divides it among the atoms, and another division would give other shares.", "caution": "Some of these results are doubtful; see the notes after them.", "zero_of_the_shifts": "The blank only adds HfO₂ to HfO₂, which should shift nothing, yet its vacuum step lies 0.26 ± 0.05 V from that of the stack with no layer, for an unknown cause. So the zero of these shifts is unsure by about that much, and those from the blank were mostly more negative than the measured ones.", "threshold_shift_of_all_cells_V": {"mean": -0.707, "standard_error": 0.075, "cells": 128, "mean_from_the_stack_with_no_layer": -0.443}, "r2SCAN": {"vacuum_step_hafnia_less_silica_eV": -1.285, "slab_gap_eV": 4.12, "highest_filled_state_shares": {"O": 0.93, "Si": 0.03, "Hf": 0.0, "Dy": 0.0, "Li": 0.03}, "lowest_empty_state_shares": {"O": 0.45, "Si": 0.01, "Hf": 0.48, "Dy": 0.03, "Li": 0.04}, "threshold_shift_V": 0.369, "largest_force_left_eV_per_angstrom": 0.047, "dopants": {"Dy": {"effective_coordination_number": 5.05, "oxygen_bond_angstrom": 2.266, "share_of_its_oxygens_on_Si": 0.6, "share_of_its_oxygens_on_Hf": 0.4}, "Li": {"effective_coordination_number": 2.51, "oxygen_bond_angstrom": 1.888, "share_of_its_oxygens_on_Si": 0.86, "share_of_its_oxygens_on_Hf": 0.43}}, "Si_O_Si_bridges": 41, "oxygens_on_one_Si": 14, "O_O_bonds": 0}, "structure_from_the_learned_potentials": {"cell_angstrom": [10.5, 10.5, 28.0], "elements": "O O O O O O O O O O Si O O Si O Si O Si Si Si O O Si O Si Si O O O O O O O O O Si Si Si Si O O O O Si Si Si Si O O O O O O Si O Si Si Si O Si Si O O O Si O O O O O O O O O Hf O O Hf O O O O Hf Hf O Hf Hf O O O O O O O Hf Hf Hf O O O Hf O O O O Hf O O O O O Hf Hf O O O O Hf O O O Hf Hf O O Hf Hf O O O Hf O Hf O O Hf Hf O Hf O Hf O O O Dy O O O Li Li Li O Dy O O Li Li Li", "tags": "11111101011001100110110011000111111010000000110010101101010001010100000021221212222211112112111112211221111222121222221121212211222221111121221111111111111111", "positions_angstrom": [[5.3, 3.156, 11.858], [2.705, 9.773, 14.21], [9.666, 10.142, 10.892], [1.488, 0.458, 9.83], [9.909, 4.398, 10.851], [0.637, 6.438, 13.011], [4.453, 9.65, 6.779], [10.226, 7.394, 15.935], [8.537, 1.467, 6.33], [9.184, 6.801, 10.952], [5.43, 2.16, 15.517], [7.376, 3.233, 5.017], [0.946, 4.693, 7.019], [3.772, 2.955, 12.197], [5.778, 0.204, 10.68], [6.876, 3.673, 8.941], [5.668, 2.308, 6.542], [3.248, 0.792, 14.322], [1.602, 2.045, 10.253], [7.638, 4.477, 6.058], [7.477, 4.765, 9.995], [6.976, 2.133, 9.483], [7.037, 1.801, 5.803], [3.736, 7.984, 8.838], [9.019, 9.781, 12.33], [10.499, 10.312, 9.534], [4.227, 7.091, 6.431], [0.634, 2.072, 6.611], [2.06, 8.692, 6.913], [8.395, 6.125, 13.37], [3.216, 1.647, 12.973], [4.282, 6.053, 10.623], [8.354, 2.622, 12.228], [0.376, 2.152, 11.291], [2.494, 1.573, 15.492], [10.15, 5.696, 7.043], [9.576, 6.804, 12.587], [1.544, 3.213, 7.349], [5.978, 0.838, 9.19], [6.539, 0.26, 5.426], [0.088, 8.867, 8.745], [5.784, 6.479, 8.408], [7.687, 3.846, 7.556], [4.573, 2.698, 7.668], [5.955, 9.282, 11.59], [4.886, 7.13, 9.636], [0.469, 8.68, 7.163], [9.09, 5.178, 5.918], [5.878, 8.14, 10.44], [5.279, 3.87, 8.583], [7.479, 9.447, 12.117], [10.352, 9.984, 6.387], [2.911, 2.779, 10.839], [3.978, 4.79, 14.47], [9.738, 0.863, 8.518], [9.843, 3.207, 11.95], [5.798, 6.813, 6.801], [9.012, 5.478, 10.052], [4.536, 1.378, 8.624], [9.944, 0.983, 6.917], [3.575, 8.362, 7.249], [5.066, 8.987, 12.873], [6.461, 5.6, 5.972], [4.862, 0.781, 14.771], [6.073, 9.755, 6.642], [3.244, 4.379, 12.97], [9.519, 5.755, 8.536], [6.605, 8.215, 6.49], [3.15, 3.108, 7.008], [6.627, 10.364, 8.058], [1.504, 2.949, 8.936], [10.481, 7.232, 6.646], [4.697, 1.291, 21.165], [10.305, 3.456, 13.497], [1.194, 8.012, 22.555], [1.192, 9.266, 20.972], [8.525, 10.483, 17.248], [6.443, 5.428, 21.454], [5.079, 7.61, 17.272], [1.197, 6.541, 21.167], [6.443, 4.053, 22.925], [8.19, 9.268, 20.972], [9.944, 5.429, 21.455], [4.696, 2.761, 22.556], [2.682, 4.874, 15.437], [1.216, 3.935, 18.872], [10.111, 1.146, 17.518], [9.898, 5.151, 19.338], [8.194, 6.544, 21.164], [8.14, 4.99, 17.208], [2.948, 5.096, 19.228], [1.197, 4.015, 20.975], [4.76, 2.234, 17.024], [7.82, 7.555, 17.757], [2.969, 6.174, 17.171], [1.235, 9.094, 18.908], [2.941, 1.194, 17.495], [2.946, 1.613, 22.982], [2.944, 4.054, 22.933], [1.07, 5.437, 17.455], [8.174, 3.792, 18.931], [9.939, 1.614, 22.982], [2.946, 6.864, 22.983], [6.434, 5.361, 19.316], [9.773, 8.455, 12.909], [6.422, 6.124, 17.526], [2.751, 7.811, 18.554], [6.444, 9.304, 22.93], [8.194, 1.296, 21.156], [4.694, 6.543, 21.163], [2.969, 10.374, 19.309], [9.942, 0.178, 21.455], [4.734, 3.618, 18.834], [6.443, 6.862, 22.982], [9.944, 6.864, 22.981], [4.7, 9.267, 20.97], [4.691, 4.016, 20.974], [2.944, 0.178, 21.455], [1.206, 10.35, 17.327], [9.9, 2.114, 15.8], [1.193, 1.291, 21.172], [4.539, 9.083, 18.661], [4.696, 8.012, 22.554], [2.724, 7.524, 15.699], [2.944, 9.305, 22.924], [8.194, 2.762, 22.551], [8.737, 2.104, 14.262], [6.378, 9.848, 19.178], [8.194, 4.02, 20.969], [6.449, 1.611, 22.979], [8.193, 8.013, 22.556], [9.942, 4.056, 22.926], [6.446, 0.176, 21.454], [6.529, 2.753, 18.968], [9.738, 2.625, 18.843], [9.709, 6.447, 17.51], [8.285, 9.283, 18.746], [10.103, 7.944, 18.789], [1.194, 2.764, 22.559], [4.717, 4.989, 17.288], [2.945, 5.426, 21.459], [9.939, 9.306, 22.927], [10.005, 10.44, 19.374], [4.89, 3.47, 14.722], [4.472, 8.614, 15.024], [9.223, 0.348, 13.517], [7.024, 2.164, 15.274], [1.311, 2.521, 17.47], [6.649, 6.0, 13.607], [5.483, 4.739, 10.959], [1.14, 4.839, 13.847], [3.114, 2.53, 19.073], [1.019, 8.18, 14.513], [4.123, 10.032, 17.005], [4.924, 6.118, 14.441], [6.713, 2.061, 11.547], [2.814, 5.791, 11.641], [1.182, 2.892, 15.595]]}, "structure_after_r2SCAN": {"cell_angstrom": [10.5, 10.5, 28.0], "elements": "O O O O O O O O O O Si O O Si O Si O Si Si Si O O Si O Si Si O O O O O O O O O Si Si Si Si O O O O Si Si Si Si O O O O O O Si O Si Si Si O Si Si O O O Si O O O O O O O O O Hf O O Hf O O O O Hf Hf O Hf Hf O O O O O O O Hf Hf Hf O O O Hf O O O O Hf O O O O O Hf Hf O O O O Hf O O O Hf Hf O O Hf Hf O O O Hf O Hf O O Hf Hf O Hf O Hf O O O Dy O O O Li Li Li O Dy O O Li Li Li", "tags": "11111101011001100110110011000111111010000000110010101101010001010100000021221212222211112112111112211221111222121222221121212211222221111121221111111111111111", "positions_angstrom": [[5.465, 3.097, 11.74], [2.91, 9.608, 14.07], [9.84, 10.162, 10.924], [1.561, 0.435, 9.718], [9.965, 4.3, 10.768], [0.791, 6.38, 12.934], [4.453, 9.65, 6.779], [10.437, 7.195, 15.838], [8.537, 1.467, 6.33], [9.268, 6.72, 10.96], [5.582, 2.007, 15.392], [7.376, 3.233, 5.017], [0.946, 4.693, 7.019], [3.943, 2.824, 12.057], [5.836, 0.183, 10.677], [6.876, 3.673, 8.941], [5.668, 2.308, 6.542], [3.464, 0.622, 14.16], [1.733, 1.995, 10.194], [7.638, 4.477, 6.058], [7.5, 4.747, 10.004], [6.995, 2.121, 9.444], [7.037, 1.801, 5.803], [3.736, 7.984, 8.838], [9.133, 9.706, 12.3], [10.55, 10.318, 9.505], [4.227, 7.091, 6.431], [0.634, 2.072, 6.611], [2.06, 8.692, 6.913], [8.553, 6.04, 13.386], [3.425, 1.488, 12.815], [4.284, 6.075, 10.632], [8.525, 2.483, 12.146], [0.617, 2.142, 11.341], [2.694, 1.378, 15.339], [10.15, 5.696, 7.043], [9.707, 6.733, 12.572], [1.544, 3.213, 7.349], [5.978, 0.838, 9.19], [6.539, 0.26, 5.426], [0.088, 8.867, 8.745], [5.784, 6.479, 8.408], [7.687, 3.846, 7.556], [4.573, 2.698, 7.668], [6.074, 9.236, 11.528], [4.888, 7.133, 9.624], [0.469, 8.68, 7.163], [9.09, 5.178, 5.918], [5.931, 8.13, 10.361], [5.279, 3.87, 8.583], [7.625, 9.362, 11.956], [10.352, 9.984, 6.387], [3.118, 2.638, 10.682], [4.124, 4.62, 14.315], [9.738, 0.863, 8.518], [9.983, 3.145, 11.905], [5.798, 6.813, 6.801], [9.051, 5.417, 10.046], [4.536, 1.378, 8.624], [9.944, 0.983, 6.917], [3.575, 8.362, 7.249], [5.262, 8.879, 12.84], [6.461, 5.6, 5.972], [5.068, 0.632, 14.622], [6.073, 9.755, 6.642], [3.388, 4.23, 12.83], [9.519, 5.755, 8.536], [6.605, 8.215, 6.49], [3.15, 3.108, 7.008], [6.627, 10.364, 8.058], [1.504, 2.949, 8.936], [10.481, 7.232, 6.646], [4.876, 0.999, 20.987], [10.383, 3.446, 13.461], [1.374, 7.72, 22.377], [1.371, 8.974, 20.793], [8.724, 10.164, 17.044], [6.622, 5.135, 21.276], [5.267, 7.366, 17.122], [1.376, 6.248, 20.989], [6.622, 3.761, 22.746], [8.37, 8.976, 20.794], [10.123, 5.137, 21.276], [4.875, 2.468, 22.378], [2.824, 4.699, 15.277], [1.39, 3.672, 18.703], [10.278, 0.868, 17.336], [10.069, 4.871, 19.164], [8.373, 6.251, 20.986], [8.322, 4.726, 17.017], [3.127, 4.837, 19.059], [1.376, 3.723, 20.797], [4.905, 2.027, 16.888], [8.0, 7.272, 17.624], [3.141, 5.948, 17.013], [1.406, 8.836, 18.724], [3.112, 0.952, 17.342], [3.125, 1.321, 22.804], [3.123, 3.762, 22.755], [1.25, 5.179, 17.301], [8.337, 3.527, 18.745], [10.118, 1.322, 22.804], [3.125, 6.572, 22.804], [6.611, 5.1, 19.125], [9.888, 8.38, 12.881], [6.604, 5.851, 17.322], [2.931, 7.568, 18.388], [6.623, 9.012, 22.752], [8.374, 1.004, 20.978], [4.873, 6.251, 20.985], [3.137, 10.115, 19.129], [10.121, -0.114, 21.277], [4.903, 3.37, 18.662], [6.622, 6.57, 22.803], [10.123, 6.572, 22.802], [4.879, 8.975, 20.792], [4.87, 3.723, 20.795], [3.123, -0.114, 21.276], [1.38, 10.068, 17.113], [10.089, 1.9, 15.659], [1.372, 0.999, 20.993], [4.725, 8.833, 18.489], [4.875, 7.72, 22.376], [2.878, 7.341, 15.567], [3.124, 9.013, 22.745], [8.373, 2.47, 22.373], [8.862, 2.036, 14.189], [6.566, 9.584, 19.011], [8.373, 3.728, 20.791], [6.628, 1.319, 22.801], [8.372, 7.72, 22.378], [10.122, 3.764, 22.748], [6.626, -0.117, 21.276], [6.696, 2.494, 18.807], [9.876, 2.339, 18.655], [9.887, 6.187, 17.359], [8.469, 9.004, 18.57], [10.289, 7.668, 18.646], [1.373, 2.472, 22.381], [4.881, 4.755, 17.116], [3.124, 5.134, 21.281], [10.118, 9.013, 22.749], [10.195, 10.173, 19.189], [5.019, 3.297, 14.588], [4.647, 8.424, 14.933], [9.274, 0.243, 13.516], [7.18, 2.089, 15.244], [1.476, 2.245, 17.329], [6.789, 5.933, 13.485], [5.489, 4.759, 10.948], [1.205, 4.797, 13.884], [3.285, 2.277, 18.922], [1.186, 8.116, 14.447], [4.324, 9.802, 16.841], [5.073, 5.944, 14.309], [6.877, 1.999, 11.466], [2.794, 5.758, 11.634], [1.359, 2.666, 15.46]]}, "notes_on_the_results": {"known_limit": "Where our DFT code holds a lanthanide's 4f shell in the core, it uses pslibrary's PAW files with an added f projector. That projector was set by agreement with VASP, so a repeat in VASP isn't wholly independent. "}, "run_times": ["melt and quench of 2 cells with the learned potential PET-MAD, 64 runs (158 atoms): 2,567 to 4,824 s each on 4 vCPUs (AMD EPYC, Intel Xeon).", "r²SCAN relaxation in our DFT code, 128 runs (158 atoms): 110 to 700 s each on 16 vCPUs (AMD EPYC, Intel Xeon).", "HSE06 single point in our DFT code, 4 runs (158 atoms): 462 to 659 s each on 16 vCPUs (AMD EPYC)."]}